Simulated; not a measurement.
{"formula": "InAlS3", "space_group": "P6_1", "property": "relaxed structure and formation energy", "method": {"name": "r²SCAN", "program": "dft", "known_error": "On compounds other than oxides and halides in our tests, it missed measured formation enthalpies by 0.06 eV per atom and volumes by 1.6% on average. Its competing phases and elements may have used any of our builds. Put on one zero, their energies agreed within 0.13 meV per atom in nine of ten, but about one magnetic run in fifty ended in another state."}, "notes": ["A learned potential took the relaxation's first steps, and DFT finished it. No distortion of lower symmetry was looked for, except any that an order of spins or orbitals brings, so the crystal may be unstable against one.", "The hull is built from a list of measured and predicted phases of these elements, in the same method. Most of those were relaxed by a learned potential and then loosely by DFT, which in a few left the potential's cell as it was.", "A label such as S1 counts that element's sites, in the structure's order.", "Our list of phases has no other structure of this formula, so none was compared.", "The relaxed crystal is itself among the listed phases, one from the Materials Project.", "The gap in r²SCAN is typically 20 to 30% too narrow, by our tests."], "values": {"formation_energy_eV_per_atom": -1.016, "energy_above_hull_meV_per_atom": 0, "cohesive_energy_eV_per_atom": 3.99, "band_gap_eV": 2.9, "gap_is_direct": false, "least_direct_gap_eV": 3.02, "density_g_per_cm3": 3.32, "volume_Å3_per_atom": 23.82, "magnetic_order": "none", "dimensions_of_bonding": 3, "is_polar": true, "nearest_neighbours_Å": {"Al–S": 2.24, "In–S": 2.5}, "neighbours": {"In": "5 S at 2.50 to 2.70 Å [InS₅ trigonal bipyramid]", "Al": "4 S (2 at 2.24, 1 at 2.27 and 1 at 2.29 Å) [AlS₄ tetrahedron, angles 101 to 117°]", "S1": "2 Al at 2.27 and 2.29 Å (109° apart) and 1 In at 2.55 Å", "S2": "1 Al at 2.24 Å and 2 In at 2.51 and 2.67 Å", "S3": "1 Al at 2.24 Å and 2 In at 2.50 and 2.70 Å"}, "shortest_distances_of_other_pairs_Å": {"In–Al": 3.4, "Al–Al": 3.72, "In–In": 3.75}, "lowest_mixture_of_other_formulas": [{"formula": "Al2S3", "space_group": "I4_1/amd", "share_of_atoms": 0.5, "formation_energy_eV_per_atom": -1.244, "structure_is_from": "the Materials Project"}, {"formula": "In2S3", "space_group": "I4_1/amd", "share_of_atoms": 0.5, "formation_energy_eV_per_atom": -0.767, "structure_is_from": "the Materials Project"}], "energy_above_that_mixture_meV_per_atom": -11}, "structure": {"cell": {"a": 6.777, "c": 17.971}, "sites": [["In", "6a", 0.0001, 0.3331, 0], ["Al", "6a", 0.018, 0.3337, 0.6381], ["S", "6a", 0.0053, 0.2942, 0.5115], ["S", "6a", 0.0306, 0.66, 0.3519], ["S", "6a", 0.0334, 0.3654, 0.1495]], "relaxed_in": "r²SCAN", "before_relaxation": {"source": "a calculated one from the Materials Project", "space_group": "P6_1", "cell": {"a": 6.771, "c": 17.97}, "sites": [["In", "6a", 0.0026, 0.333, 0], ["Al", "6a", 0.015, 0.3314, 0.6381], ["S", "6a", 0.0027, 0.2939, 0.5114], ["S", "6a", 0.0314, 0.6628, 0.3519], ["S", "6a", 0.0364, 0.3673, 0.1496]]}}, "notes_on_the_results": {"notes": ["Through its 5 S, In shares edges with 2 In and 1 Al, and corners with 4 Al. Through its 4 S, Al shares an edge with 1 In, and corners with 4 In and 2 Al (Al–S–Al 109°).", "The formation energy is relative to tetragonal In, fcc Al and orthorhombic S₈.", "No moments survive from a start with parallel spins.", "The band gap is indirect, from a point near k = (0.17, 0, 0.33) to K. The least direct gap lies at a point near k = (0, 0, 0.11). Here k is in the reciprocal axes of the conventional cell."]}, "run_times": {"relaxation_and_ground_state": ["The learned potential PET-MAD, first guess at the structure, which DFT may not use (30 atoms): 13 s on 4 vCPUs (AMD EPYC).", "r²SCAN single point, 2 runs (30 atoms): 48 s (32 k-points, spin-polarised) and 55 s (108 k-points) on 4 vCPUs (Intel Xeon).", "r²SCAN relaxation (30 atoms, 32 k-points, 5 steps): 52 s on 4 vCPUs (Intel Xeon 6975P-C).", "r²SCAN single point with band energies, 3 runs (30 atoms, 32 k-points): from 37 s (bands at 6 k-points) to 62 s (bands at 32 k-points) on 4 vCPUs, summing to 2.6 min.", "Together these used 22 vCPU-minutes."]}}